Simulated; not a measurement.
{"formula": "Sr3MnNb2O9", "space_group": "P-3m1", "property": "electric field gradients and quadrupole couplings", "method": {"name": "r²SCAN+U (U = 1.7 eV on Mn)", "program": "dft", "known_error": "In our tests on 74 crystals, none a known magnet or with a U, 83 quadrupole couplings lay typically 10% from the measured ones, but small ones can be far off, and in four salts with nearly degenerate d orbitals Fe's Mössbauer splittings were mostly 1.6 to 3 times too large."}, "notes": ["The gradients are for atoms at rest. Vzz is the tensor's principal value of largest size. A coupling is the size of eQVzz/h, for the isotope's tabulated quadrupole moment Q (Stone, IAEA, INDC(NDS)-0833, 2021). A site's number counts its element's sites in the structure's order.", "The gradients are those of the magnetic state, whose order, uneven filling of the orbitals or slight distortion can give a site a gradient or an asymmetry that the structure's symmetry forbids. Where it makes a site's atoms differ, the largest is given. An NQR line leaves out the hyperfine field of that order, which would split it.", "The remaining notes are on the crystal's structure and ground state.", "In our tests on oxides of divalent Mn or Ni, the gap in r²SCAN with a U was mostly too narrow, by up to 1.8 eV.", "r²SCAN+U can choose the wrong magnetic order, or give one to a crystal that really has none."], "structure": {"cell": {"a": 5.717, "c": 7.043}, "sites": [["Sr", "1a", 0, 0, 0], ["Sr", "2d", "1/3", "2/3", 0.3314], ["Mn", "1b", 0, 0, 0.5], ["Nb", "2d", "1/3", "2/3", 0.8235], ["O", "3e", 0.5, 0, 0], ["O", "6i", 0.1712, 0.8288, 0.6776]], "relaxed_in": "r²SCAN+U (U = 1.7 eV on Mn)", "starting_structure": "a calculated one from the Open Quantum Materials Database"}, "values": {"sites": {"Sr1": {"Vzz_1e21_V_per_m2": -0.65, "asymmetry": 0.0, "isotope": "87Sr", "quadrupole_coupling_size_MHz": 4.8, "highest_NQR_line_MHz": 0.799}, "Sr2": {"Vzz_1e21_V_per_m2": 0.64, "asymmetry": 0.0, "isotope": "87Sr", "quadrupole_coupling_size_MHz": 4.74, "highest_NQR_line_MHz": 0.79}, "Mn": {"Vzz_1e21_V_per_m2": -1.02, "asymmetry": 0.03, "isotope": "55Mn", "quadrupole_coupling_size_MHz": 8.16, "highest_NQR_line_MHz": 2.45}, "Nb": {"Vzz_1e21_V_per_m2": 1.33, "asymmetry": 0.01, "Vzz_axis": "along c", "isotope": "93Nb", "quadrupole_coupling_size_MHz": 10.3, "highest_NQR_line_MHz": 1.72}, "O1": {"Vzz_1e21_V_per_m2": 1.03, "asymmetry": 0.16, "isotope": "17O", "quadrupole_coupling_size_MHz": 0.639, "highest_NQR_line_MHz": 0.191}, "O2": {"Vzz_1e21_V_per_m2": -0.98, "asymmetry": 0.34, "isotope": "17O", "quadrupole_coupling_size_MHz": 0.609, "highest_NQR_line_MHz": 0.179}}}, "ground_state": {"method": "r²SCAN+U", "program": "dft", "energy_above_hull_meV_per_atom": 7, "magnetic_order": "antiferromagnetic"}, "notes_on_the_results": {"notes": ["By Löwdin's projections, Nb's d orbitals hold 3.12 electrons, and dxy + dx²−y² − (dxz + dyz)/2 − dz² is +0.02, with z along the axis of Vzz. These counts move charge from anions to cations, so they compare only between sites with like neighbours, and to about 0.03 electron. A positive imbalance makes Vzz more positive, but uneven p orbitals, which aren't counted, often outweigh it.", "The remaining notes are on the crystal's structure and ground state.", "The crystal lies 7 meV per atom above another structure of this formula, one from our own calculations in space group P321."]}, "run_times": {"this_property": ["r²SCAN+U single point with electric field gradients (30 atoms, 144 k-points, spin-polarised): 60 s on 16 vCPUs (AMD EPYC).", "r²SCAN+U single point (30 atoms, 144 k-points, spin-polarised): 84 s on 16 vCPUs (AMD EPYC).", "Together these used 38 vCPU-minutes."]}}